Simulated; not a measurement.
{"formula": "Y2Co3P4", "space_group": "P-4m2", "property": "Bader charges", "method": {"name": "r²SCAN, with Bader's analysis of the density", "program": "our DFT code", "known_error": "In our tests on over 100 crystals, our DFT code's and VASP's mean charges of an element differed by 0.01 e in the median, and by about 0.3 e at most, in perchlorates, where our DFT code's match a calculation with all the electrons."}, "notes": ["Sites are numbered by element in the order of the structure's list, and are given only where an element's atoms differ by 0.05 e or more.", "A Bader charge is not an oxidation state: in a salt it's usually smaller, and in an alloy it also counts how the atoms share the space.", "Our own script averages the atoms' charges, and gives any maximum of the density on a bond between two like atoms of a non-metal or metalloid to those atoms.", "Electrons between the atoms, as in an electride, count as an atom's unless the density has a maximum there.", "The remaining notes are on the crystal's structure and ground state.", "r²SCAN puts the magnetic metals Cr, Fe and Co too low in energy beside many of their compounds, so one that has been made can seem unstable, most of all where that element is among its competing phases.", "r²SCAN can give a metal moments that are too large, or that the real one lacks, and can choose the wrong order."], "caution": "The crystal's structure or ground state is in some doubt; see the notes after the results.", "structure": {"cell": {"a": 3.83, "c": 9.125}, "sites": [["Y", "2g", 0, 0.5, 0.2624], ["Co", "1a", 0, 0, 0], ["Co", "1b", 0.5, 0.5, 0], ["Co", "1c", 0.5, 0.5, 0.5], ["P", "2g", 0, 0.5, 0.6159], ["P", "2g", 0, 0.5, 0.8762]], "relaxed_in": "r²SCAN", "starting_structure": "a calculated one, made by putting other elements into a structure from the Materials Project or the Crystallography Open Database and relaxing it with the learned potential PET-OMat"}, "values": {"mean_charges_e": {"Y": 1.75, "Co": -0.07, "P": -0.82}, "charges_of_unlike_sites_e": {"Co1": -0.01, "Co2": -0.01, "Co3": -0.19, "P1": -0.86, "P2": -0.78}, "mean_basin_volumes_Å3": {"Y": 13.8, "Co": 11.7, "P": 17.8}}, "ground_state": {"method": "r²SCAN", "program": "our DFT code", "energy_above_hull_meV_per_atom": 52, "magnetic_order": "ferrimagnetic", "kind_of_order_is_decided_in_this_method": false}, "notes_on_the_results": {"notes": ["The remaining notes are on the crystal's structure and ground state.", "The magnetic order is undecided, since the lowest states are too close to rank with confidence."]}, "run_times": {"this_property": ["Our DFT code, r²SCAN single point with Bader charges (9 atoms, 648 k-points, spin-polarised): 2.2 min on 4 vCPUs (AMD EPYC)."]}}